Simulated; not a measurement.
{"formula": "Sr2CuCrO3S", "space_group": "P4/nmm", "property": "electric field gradients and quadrupole couplings", "method": {"name": "r²SCAN", "program": "dft", "known_error": "In our tests on 74 crystals, none a known magnet or with a U, 83 quadrupole couplings lay typically 10% from the measured ones, but small ones can be far off, and in four salts with nearly degenerate d orbitals Fe's Mössbauer splittings were mostly 1.6 to 3 times too large."}, "notes": ["The gradients are for atoms at rest. Vzz is the tensor's principal value of largest size. A coupling is the size of eQVzz/h, for the isotope's tabulated quadrupole moment Q (Stone, IAEA, INDC(NDS)-0833, 2021). A site's number counts its element's sites in the structure's order.", "The gradients are those of the magnetic state, whose order, uneven filling of the orbitals or slight distortion can give a site a gradient or an asymmetry that the structure's symmetry forbids. Where it makes a site's atoms differ, the largest is given. An NQR line leaves out the hyperfine field of that order, which would split it.", "The remaining notes are on the crystal's structure and ground state.", "r²SCAN can choose the wrong magnetic order, or give one to a crystal that really has none."], "caution": "Some of these results are doubtful; see the notes after them.", "values": {"sites": {"Sr1": {"Vzz_1e21_V_per_m2": -0.7, "asymmetry": 0.01, "isotope": "87Sr", "quadrupole_coupling_size_MHz": 5.14, "highest_NQR_line_MHz": 0.857}, "Sr2": {"Vzz_1e21_V_per_m2": -4.14, "asymmetry": 0.0, "isotope": "87Sr", "quadrupole_coupling_size_MHz": 30.5, "highest_NQR_line_MHz": 5.09}, "Cu": {"Vzz_1e21_V_per_m2": 0.16, "asymmetry": 0.0, "Vzz_axis": "along c", "isotope": "63Cu", "quadrupole_coupling_size_MHz": 0.853, "highest_NQR_line_MHz": 0.427}, "Cr": {"Vzz_1e21_V_per_m2": 6.98, "asymmetry": 0.0, "isotope": "53Cr", "quadrupole_coupling_size_MHz": 25.3, "highest_NQR_line_MHz": 12.7}, "O1": {"Vzz_1e21_V_per_m2": 4.62, "asymmetry": 0.01, "isotope": "17O", "quadrupole_coupling_size_MHz": 2.86, "highest_NQR_line_MHz": 0.858}, "O2": {"Vzz_1e21_V_per_m2": 4.88, "asymmetry": 0.95, "isotope": "17O", "quadrupole_coupling_size_MHz": 3.02, "highest_NQR_line_MHz": 0.807}, "S": {"Vzz_1e21_V_per_m2": 1.86, "asymmetry": 0.0, "isotope": "33S", "quadrupole_coupling_size_MHz": 3.11, "highest_NQR_line_MHz": 1.56}}}, "structure": {"origin_choice": 2, "cell": {"a": 3.901, "c": 15.342}, "sites": [["Sr", "2c", 0.25, 0.25, 0.1855], ["Sr", "2c", 0.25, 0.25, 0.4122], ["Cu", "2a", 0.75, 0.25, 0], ["Cr", "2c", 0.25, 0.25, 0.6945], ["O", "2c", 0.25, 0.25, 0.5719], ["O", "4f", 0.75, 0.25, 0.2895], ["S", "2c", 0.25, 0.25, 0.9087]], "relaxed_in": "r²SCAN", "starting_structure": "a calculated one from the Materials Project"}, "ground_state": {"method": "r²SCAN", "program": "dft", "energy_above_hull_meV_per_atom": 25, "magnetic_order": "antiferromagnetic"}, "notes_on_the_results": {"notes": ["By Löwdin's projections, Cu's d orbitals hold 9.83 electrons, and dxy + dx²−y² − (dxz + dyz)/2 − dz² is +0.01, with z along the axis of Vzz. These counts move charge from anions to cations, so they compare only between sites with like neighbours, and to about 0.03 electron. A positive imbalance makes Vzz more positive, but uneven p orbitals, which aren't counted, often outweigh it.", "Where the asymmetry is near 1, Vzz's sign and axis say little.", "The remaining notes are on the crystal's structure and ground state.", "Without a U, the gap in r²SCAN of a compound with moments on an open d shell can be several times too narrow."]}, "run_times": {"this_property": ["r²SCAN single point with electric field gradients (32 atoms, 100 k-points, spin-polarised): 61 s on 16 vCPUs (AMD EPYC).", "r²SCAN single point (32 atoms, 100 k-points, spin-polarised): 65 s on 16 vCPUs (AMD EPYC).", "Together these used 34 vCPU-minutes."]}}